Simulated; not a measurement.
{"formula": "Y2Ni2Ag3", "space_group": "Cmmm", "property": "plasma frequency and Fermi velocity", "method": {"name": "r²SCAN", "program": "The DFT code and BoltzTraP2 26.3.1", "known_error": "In our tests on 28 metals, its plasma frequencies missed the measured ones by 13% in the median and were mostly too high, most of all in the magnets Fe and FeSn, at 1.7 and 2.6 times the measured."}, "notes": ["BoltzTraP2 interpolated the bands from 702 irreducible k-points. The sums over the Fermi surface are at 300 K, without spin–orbit coupling. The plasma frequency is Drude's, unscreened. All electrons are taken to have one mean free path λ, which isn't calculated. Correlations that make electrons heavier are left out."], "values": {"plasma_frequency_eV": 3.75, "rms_fermi_velocity_1e5_m_per_s": 4.53, "resistivity_times_mean_free_path_1e-16_ohm_m2": 17.1, "lowest_plasma_frequency_eV": 3.57, "highest_plasma_frequency_eV": 3.86, "resistivity_times_mean_free_path_along_best_axis_1e-16_ohm_m2": 15.3, "resistivity_times_mean_free_path_along_worst_axis_1e-16_ohm_m2": 19.7}, "structure": {"cell": {"a": 3.77, "b": 19.295, "c": 3.631}, "sites": [["Y", "4i", 0, 0.164, 0], ["Ni", "4j", 0, 0.2864, 0.5], ["Ag", "2a", 0, 0, 0], ["Ag", "4j", 0, 0.4286, 0.5]], "relaxed_in": "r²SCAN", "starting_structure": "a calculated one from the Alexandria database"}, "ground_state": {"method": "r²SCAN", "program": "dft", "energy_above_hull_meV_per_atom": 40, "magnetic_order": "none"}, "notes_on_the_results": {"notes": ["The plasma frequency is 3.86 eV along a, 3.80 along c and 3.57 along b, with a root mean square of 3.75. On their own k-mesh, these sums have 0.49 states per eV and atom at the Fermi level.", "The resistivity times λ is 15.3 × 10⁻¹⁶ Ω m² along b, 17.0 along a and 19.7 along c, with a harmonic mean of 17.1."]}, "run_times": {"this_property": ["r²SCAN single point with band energies (7 atoms, 336 k-points, bands at 108 k-points): 22 s on 4 vCPUs (AMD EPYC).", "r²SCAN single point with band energies, 4 runs (7 atoms, 336 k-points): from 13 s (bands at 272 k-points) to 17 s (bands at 702 k-points) on 16 vCPUs (AMD EPYC), summing to 57 s.", "BoltzTraP2, band interpolation and Boltzmann transport, 3 runs (7 atoms, 5 bands): from 7 s (108 irreducible k-points) to 8 s (702 irreducible k-points) on 4 vCPUs (AMD EPYC), summing to 22 s.", "Together these used 18 vCPU-minutes."]}}